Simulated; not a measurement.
{"formula": "C4H12BrP", "space_group": "P6_3mc", "property": "electric field gradients and quadrupole couplings", "method": {"name": "r²SCAN+rVV10", "program": "dft", "known_error": "In our tests on 74 crystals, 83 quadrupole couplings of various elements lay typically 10% from the measured ones, and within 25% four times in five, though small ones can be far off."}, "notes": ["The gradients are for atoms at rest. Vzz is the tensor's principal value of largest size. A coupling is the size of eQVzz/h, for the isotope's tabulated quadrupole moment Q (Stone, IAEA, INDC(NDS)-0833, 2021). A site's number counts its element's sites in the structure's order.", "Our tests had no ²H. Where water or a CH₃, NH₃ or NH₄ group turns, a measured coupling is an average, and can be far smaller.", "The remaining notes are on the crystal's structure and ground state.", "In a crystal of molecules, the gap in r²SCAN+rVV10 was typically 35 to 45% narrower than by G₀W₀ in our tests."], "structure": {"cell": {"a": 6.968, "c": 9.655}, "sites": [["C", "2b", "1/3", "2/3", 0], ["C", "6c", 0.1935, 0.8065, 0.2454], ["H", "6c", 0.1944, 0.8056, 0.3586], ["H", "6c", 0.4187, 0.5813, 0.9628], ["H", "12d", 0.0238, 0.3065, 0.2062], ["P", "2b", "1/3", "2/3", 0.1854], ["Br", "2b", "1/3", "2/3", 0.5936]], "relaxed_in": "r²SCAN+rVV10", "starting_structure": "a measured one from the Crystallography Open Database"}, "values": {"sites": {"C1": {"Vzz_1e21_V_per_m2": 0.93, "asymmetry": 0.0}, "C2": {"Vzz_1e21_V_per_m2": 1.18, "asymmetry": 0.02}, "H1": {"Vzz_1e21_V_per_m2": 2.69, "asymmetry": 0.0, "isotope": "2H", "quadrupole_coupling_size_MHz": 0.186, "highest_NQR_line_MHz": 0.14}, "H2": {"Vzz_1e21_V_per_m2": 2.78, "asymmetry": 0.0, "isotope": "2H", "quadrupole_coupling_size_MHz": 0.192, "highest_NQR_line_MHz": 0.144}, "H3": {"Vzz_1e21_V_per_m2": 2.7, "asymmetry": 0.02, "isotope": "2H", "quadrupole_coupling_size_MHz": 0.186, "highest_NQR_line_MHz": 0.14}, "P": {"Vzz_1e21_V_per_m2": 0.4, "asymmetry": 0.0}, "Br": {"Vzz_1e21_V_per_m2": -1.73, "asymmetry": 0.0, "Vzz_axis": "along c", "isotope": "79Br", "quadrupole_coupling_size_MHz": 12.9, "highest_NQR_line_MHz": 6.45}}}, "ground_state": {"method": "r²SCAN+rVV10", "program": "dft", "energy_above_hull_meV_per_atom": 0, "magnetic_order": "none"}, "notes_on_the_results": {"notes": ["By Löwdin's projections, Br's p orbital along the axis of Vzz holds 1.93 electrons, and the two across it 1.92 each on average. These counts move charge from anions to cations, so they compare only between sites with like neighbours, and to about 0.03 electron. In our tests an imbalance of under 0.2 electron followed the gradient poorly.", "The remaining notes are on the crystal's structure and ground state.", "Its volume ends 5% smaller than in the measured structure from which it began. The calculation leaves out thermal and zero-point expansion."]}, "run_times": {"this_property": ["r²SCAN+rVV10 single point with electric field gradients (36 atoms, 108 k-points): 11 s on 16 vCPUs (AMD EPYC).", "r²SCAN+rVV10 single point (36 atoms, 108 k-points): 10 s on 16 vCPUs (AMD EPYC).", "Together these used 5.6 vCPU-minutes."]}}